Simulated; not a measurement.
{"formula": "Pd8GeTe2", "space_group": "C2/m", "property": "plasma frequency and Fermi velocity", "method": {"name": "r²SCAN", "program": "The DFT code and BoltzTraP2 26.3.1", "known_error": "In our tests on 28 metals, its plasma frequencies missed the measured ones by 13% in the median and were mostly too high, most of all in the magnets Fe and FeSn, at 1.7 and 2.6 times the measured."}, "notes": ["BoltzTraP2 interpolated the bands from 6995 irreducible k-points. The sums over the Fermi surface are at 300 K, without spin–orbit coupling. The plasma frequency is Drude's, unscreened. All electrons are taken to have one mean free path λ, which isn't calculated. Correlations that make electrons heavier are left out."], "caution": "The crystal's structure or ground state is in some doubt; see the notes after the results.", "values": {"plasma_frequency_eV": 3.53, "rms_fermi_velocity_1e5_m_per_s": 4.61, "resistivity_times_mean_free_path_1e-16_ohm_m2": 19.9, "lowest_plasma_frequency_eV": 2.74, "highest_plasma_frequency_eV": 3.92, "resistivity_times_mean_free_path_along_best_axis_1e-16_ohm_m2": 15.8, "resistivity_times_mean_free_path_along_worst_axis_1e-16_ohm_m2": 31.6}, "structure": {"cell": {"a": 14.35, "b": 4.254, "c": 6.597, "beta": 114.03}, "sites": [["Pd", "4i", 0.0825, 0, 0.4244], ["Pd", "4i", 0.1683, 0, 0.9436], ["Pd", "4i", 0.3131, 0, 0.7206], ["Pd", "4i", 0.4697, 0, 0.1744], ["Ge", "2a", 0, 0, 0], ["Te", "4i", 0.3275, 0, 0.3318]], "relaxed_in": "r²SCAN", "starting_structure": "a calculated one from the Alexandria database"}, "ground_state": {"method": "r²SCAN", "program": "dft", "energy_above_hull_meV_per_atom": 26, "magnetic_order": "none"}, "notes_on_the_results": {"notes": ["The plasma frequency is 3.92 eV at 3° from c, 3.80 along b and 2.74 at 3° from the normal to the bc plane, with a root mean square of 3.53. On their own k-mesh, these sums have 0.37 states per eV and atom at the Fermi level.", "The resistivity times λ is 15.8 × 10⁻¹⁶ Ω m² along c, 18.0 along b and 31.6 normal to the bc plane, with a harmonic mean of 19.9.", "The remaining notes are on the crystal's structure and ground state.", "Another structure of this formula, one from the Materials Project in space group R3c, lies 19 meV per atom below the crystal."]}, "run_times": {"this_property": ["r²SCAN single point with band energies, 18 runs (11 atoms, 243 k-points): from 15 s (bands at 121 k-points) to 44 s (bands at 320 k-points) on 16 vCPUs (AMD EPYC), summing to 9.0 min.", "BoltzTraP2, band interpolation and Boltzmann transport, 4 runs (11 atoms, 6 bands): from 3 s (121 irreducible k-points) to 35 s (2,577 irreducible k-points) on 4 vCPUs (AMD EPYC), summing to 47 s.", "BoltzTraP2, band interpolation and Boltzmann transport (11 atoms, 6 bands, 6,995 irreducible k-points): 2.1 min on 32 vCPUs (AMD EPYC).", "Together these used 3.6 vCPU-hours."]}}